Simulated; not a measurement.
{"formula": "Ca4Mg3In2", "space_group": "P-3m1", "property": "orbital make-up of the electronic states", "method": {"name": "r²SCAN, with Löwdin's projections of the states", "program": "our DFT code", "known_error": "In our tests on 61 crystals, our DFT code and VASP agreed within 0.05 eV on a centre and 1 point on a share nine times in ten, but another choice of orbitals often changes a share by 10 to 60% of itself, and typically moves a centre by 0.1 eV, or by 0.3 for an early metal's d and 0.7 for a metal's p."}, "notes": ["Our DFT code projects the states on free atoms' orbitals, made orthogonal by Löwdin's method, and our own script averages over energy, so counts and shares are approximate.", "A shell's centre is the mean energy of the middle 80% of its filled states, over all its element's atoms, and its marks are the means around their 10% and 90% points. Its count includes its share of the bonds, so a formally empty shell has one too.", "Energies are from the Fermi level, and states are counted down to −17 eV. A shell may have gaps between its marks, so its centre is a mean and needn't be a level. Weight in a distant band can pull a mark far out, and the centre too.", "Densities of states are of both spins, and are converged to about 5%, except beside narrow peaks and in dips. Those at the Fermi level are averaged over about 0.1 eV, so beside a steep edge they take in its tail.", "The rest of the states lies in shells that aren't named, such as most elements' outer s, or in no orbital, as between the atoms. Most metals' empty p shells aren't projected on, so their neighbours' counts and shares take in part of that weight.", "The empty d shell of Ca is projected on for the shares, and not for the counts.", "The d shell of Ca is wide enough to take in part of the neighbours' states, so its weight at the Fermi level can be too high.", "These states are calculated without spin–orbit coupling, which would split In 5p."], "structure": {"cell": {"a": 5.41, "c": 10.366}, "sites": [["Ca", "2c", 0, 0, 0.3244], ["Ca", "2d", "1/3", "2/3", 0.124], ["Mg", "1a", 0, 0, 0], ["Mg", "2d", "1/3", "2/3", 0.5148], ["In", "2d", "1/3", "2/3", 0.8088]], "relaxed_in": "r²SCAN", "starting_structure": "a calculated one from the Alexandria database"}, "values": {"filled_shells": {"In 5s": {"electrons_per_atom": 1.6, "centre_eV": -5.39, "lower_mark_eV": -6.3, "upper_mark_eV": -2.6}, "In 5p": {"electrons_per_atom": 3.7, "centre_eV": -1.43, "lower_mark_eV": -3.3, "upper_mark_eV": -0.4}}, "states_at_the_fermi_level_per_eV_per_atom": 0.62, "mean_states_per_eV_per_atom_in_ranges_from_the_fermi_level": {"−1.5 to 0 eV": 0.6, "−0.3 to 0 eV": 0.53, "0 to 0.3 eV": 0.7, "0 to 1.5 eV": 0.53}, "shares_at_the_fermi_level_percent": {"Ca 3d": 42, "In 5p": 31, "In 5s": 1, "the rest": 26}, "states_at_the_fermi_level_per_eV_per_atom_of_its_element": {"Ca 3d": 0.58, "In 5s": 0.027, "In 5p": 0.85}}, "ground_state": {"method": "r²SCAN", "program": "our DFT code", "energy_above_hull_meV_per_atom": 51, "magnetic_order": "none"}, "notes_on_the_results": {"notes": ["Within 1.5 eV of the Fermi level the density of states, per eV and atom and averaged over about 0.1 eV, is highest (0.81) at +1.45 eV. Within 1.5 eV of the Fermi level it is lowest (0.34) at +0.85 eV."]}, "run_times": {"this_property": ["Our DFT code, r²SCAN single point with density of states, 2 runs (9 atoms, 256 k-points, 1,372-point k-mesh for the density of states): 16 to 17 s each on 16 vCPUs (AMD EPYC).", "Of these, the runs added for the analysis of the shells (methods run: r²SCAN) used 4.5 vCPU-minutes.", "Of these, the runs added for the analysis of the Fermi level (methods run: r²SCAN) used 4.3 vCPU-minutes.", "A calculation may also rest on runs that weren't added for it."]}}